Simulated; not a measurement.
{"formula": "Ba2GaAsN", "space_group": "P2_1/m", "property": "plasma frequency and Fermi velocity", "method": {"name": "r²SCAN+rVV10", "program": "The DFT code and BoltzTraP2 26.3.1", "known_error": "In our tests on 28 metals, its plasma frequencies missed the measured ones by 13% in the median and were mostly too high, most of all in the magnets Fe and FeSn, at 1.7 and 2.6 times the measured."}, "notes": ["BoltzTraP2 interpolated the bands from 216 irreducible k-points. The sums over the Fermi surface are at 300 K, without spin–orbit coupling. The plasma frequency is Drude's, unscreened. All electrons are taken to have one mean free path λ, which isn't calculated. Correlations that make electrons heavier are left out."], "values": {"plasma_frequency_eV": 2.3, "rms_fermi_velocity_1e5_m_per_s": 3.69, "resistivity_times_mean_free_path_1e-16_ohm_m2": 36.2, "lowest_plasma_frequency_eV": 1.14, "highest_plasma_frequency_eV": 3.45, "resistivity_times_mean_free_path_along_best_axis_1e-16_ohm_m2": 16.5, "resistivity_times_mean_free_path_along_worst_axis_1e-16_ohm_m2": 130}, "structure": {"cell": {"a": 7.047, "b": 4.096, "c": 9.645, "beta": 111.15}, "sites": [["Ba", "2e", 0.1955, 0.25, 0.3793], ["Ba", "2e", 0.2145, 0.25, 0.9722], ["Ga", "2e", 0.5332, 0.25, 0.7344], ["As", "2e", 0.6776, 0.25, 0.2922], ["N", "2e", 0.816, 0.25, 0.8371]], "relaxed_in": "r²SCAN+rVV10", "starting_structure": "a calculated one from the Alexandria database"}, "ground_state": {"method": "r²SCAN+rVV10", "program": "dft", "energy_above_hull_meV_per_atom": 100, "magnetic_order": "none"}, "notes_on_the_results": {"notes": ["The plasma frequency is 3.45 eV along b, 1.65 at 22° from the normal to the bc plane and 1.14 at 6° from [10−1], with a root mean square of 2.30. On their own k-mesh, these sums have 0.39 states per eV and atom at the Fermi level.", "The resistivity times λ is 16.5 × 10⁻¹⁶ Ω m² along b, 68.8 at 20° from the normal to the bc plane and 130 at 8° from [10−1], with a harmonic mean of 36.2."]}, "run_times": {"this_property": ["r²SCAN+rVV10 single point with band energies, 3 runs (10 atoms, 168 k-points): from 13 s (bands at 88 k-points) to 24 s (bands at 320 k-points) on 16 vCPUs, summing to 50 s.", "BoltzTraP2, band interpolation and Boltzmann transport, 2 runs (10 atoms): 2 s (2 bands, 88 irreducible k-points) and 2 s (3 bands, 216 irreducible k-points) on 4 vCPUs (Intel Xeon).", "Together these used 14 vCPU-minutes."]}}